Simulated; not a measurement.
{"formula": "Sr4O(SeO3)Se2", "space_group": "Pm", "property": "Raman spectrum", "method": {"name": "harmonic modes at Γ, from force constants, Born charges and Raman tensors by perturbation theory in r²SCAN, with Placzek's formula for a powder's areas at 532 nm and 300 K, off resonance", "program": "The DFT code, with our own scripts for the modes, their symmetries and their areas", "known_error": "In our tests on 40 insulators, half of 110 measured Raman lines were met within 1.4%, and nine in ten within 7%; the line of largest area was the one that is measured strongest in 8 of 10 crystals (whose spectra we took from memory), and no efficiency was set against a measured one."}, "notes": ["Strongest means of largest area. Widths aren't calculated, and a narrow line may stand taller.", "Only a few kinds of bond are examined in naming a mode's motion, so it may also stretch others.", "Stability away from Γ wasn't calculated.", "The remaining notes are on the crystal's structure and ground state.", "The gap in r²SCAN is typically 20 to 30% too narrow, by our tests."], "caution": "Some of these results are doubtful; see the notes after them.", "values": {"lines_allowed_by_symmetry": 30, "strongest_line_cm-1": 714, "strongest_line_percent_of_area": 31, "strongest_line_efficiency_1e-9_per_cm_per_sr": 470, "total_efficiency_1e-9_per_cm_per_sr": 1500, "lines": [{"frequency_cm-1": 63, "symmetry": "A″", "area_percent_of_strongest": 3, "kinetic_energy_and_motion": "Sr 64%, Se 31%"}, {"frequency_cm-1": 69, "symmetry": "A′", "area_percent_of_strongest": "<1", "kinetic_energy_and_motion": "Sr 90%"}, {"frequency_cm-1": 75, "symmetry": "A″", "area_percent_of_strongest": 4, "kinetic_energy_and_motion": "Se 61%, Sr 35%"}, {"frequency_cm-1": 78, "symmetry": "A′", "area_percent_of_strongest": 28, "kinetic_energy_and_motion": "Sr 65%, Se 28%"}, {"frequency_cm-1": 85, "symmetry": "A′", "area_percent_of_strongest": 2, "kinetic_energy_and_motion": "Sr 80%"}, {"frequency_cm-1": 87, "symmetry": "A″", "area_percent_of_strongest": 2, "kinetic_energy_and_motion": "Se 62%, Sr 37%"}, {"frequency_cm-1": 106, "symmetry": "A″", "area_percent_of_strongest": 4, "kinetic_energy_and_motion": "Sr 65%, Se 29%"}, {"frequency_cm-1": 107, "symmetry": "A′", "area_percent_of_strongest": 6, "kinetic_energy_and_motion": "Se 68%, Sr 27%"}, {"frequency_cm-1": 109, "symmetry": "A′", "area_percent_of_strongest": 7, "kinetic_energy_and_motion": "Se 66%, Sr 31%"}, {"frequency_cm-1": 112, "symmetry": "A″", "area_percent_of_strongest": 7, "kinetic_energy_and_motion": "Sr 58%, Se 40%"}, {"frequency_cm-1": 116, "symmetry": "A″", "area_percent_of_strongest": 7, "kinetic_energy_and_motion": "Sr 81%, Se 16%"}, {"frequency_cm-1": 124, "symmetry": "A′", "area_percent_of_strongest": 4, "kinetic_energy_and_motion": "Se 52%, Sr 45%"}, {"frequency_cm-1": 126, "symmetry": "A″", "area_percent_of_strongest": 2, "kinetic_energy_and_motion": "Se 58%, Sr 41%"}, {"frequency_cm-1": 129, "symmetry": "A′", "area_percent_of_strongest": 9, "kinetic_energy_and_motion": "Sr 48%, Se 47%"}, {"frequency_cm-1": 131, "symmetry": "A′", "area_percent_of_strongest": 3, "kinetic_energy_and_motion": "O 83%"}, {"frequency_cm-1": 154, "symmetry": "A′", "area_percent_of_strongest": 2, "kinetic_energy_and_motion": "Se 41%, Sr 40%, O 19%"}, {"frequency_cm-1": 181, "symmetry": "A″", "area_percent_of_strongest": 6, "kinetic_energy_and_motion": "Sr 48%, Se 38%"}, {"frequency_cm-1": 182, "symmetry": "A′", "area_percent_of_strongest": 4, "kinetic_energy_and_motion": "Sr 54%, Se 33%"}, {"frequency_cm-1": 198, "symmetry": "A′", "area_percent_of_strongest": 1, "kinetic_energy_and_motion": "Sr 86%"}, {"frequency_cm-1": 244, "symmetry": "A′", "area_percent_of_strongest": 4, "kinetic_energy_and_motion": "O 90%; turns SeO₃ groups"}, {"frequency_cm-1": 247, "symmetry": "A″", "area_percent_of_strongest": 3, "kinetic_energy_and_motion": "O 93%; turns SeO₃ groups"}, {"frequency_cm-1": 278, "symmetry": "A″", "area_percent_of_strongest": 2, "kinetic_energy_and_motion": "O 92%; turns SeO₃ groups"}, {"frequency_cm-1": 327, "symmetry": "A′", "area_percent_of_strongest": 9, "kinetic_energy_and_motion": "O 89%"}, {"frequency_cm-1": 392, "symmetry": "A″", "area_percent_of_strongest": 4, "kinetic_energy_and_motion": "O 92%; bends SeO₃ groups"}, {"frequency_cm-1": 406, "symmetry": "A′", "area_percent_of_strongest": 5, "kinetic_energy_and_motion": "O 90%; bends SeO₃ groups"}, {"frequency_cm-1": 451, "symmetry": "A′", "area_percent_of_strongest": 10, "kinetic_energy_and_motion": "O 83%, Se 16%; bends SeO₃ groups"}, {"frequency_cm-1": 464, "symmetry": "A″", "area_percent_of_strongest": 2, "kinetic_energy_and_motion": "O 96%"}, {"frequency_cm-1": 661, "symmetry": "A′", "area_percent_of_strongest": 50, "kinetic_energy_and_motion": "O 83%, Se 17%; stretches Se–O antisymmetrically"}, {"frequency_cm-1": 665, "symmetry": "A″", "area_percent_of_strongest": 37, "kinetic_energy_and_motion": "O 81%, Se 19%; stretches Se–O antisymmetrically"}, {"frequency_cm-1": 714, "symmetry": "A′", "area_percent_of_strongest": 100, "kinetic_energy_and_motion": "O 88%; stretches Se–O"}], "optical_modes_by_where_symmetry_allows_them": {"Raman and infrared": "17A′ + 13A″"}, "mean_electronic_permittivity": 4.18}, "structure": {"cell": {"a": 4.202, "b": 9.215, "c": 6.625, "beta": 108.35}, "sites": [["Sr", "1a", 0, 0, 0], ["Sr", "1b", 0.0506, 0.5, 0.0975], ["Sr", "2c", 0.7482, 0.2758, 0.4988], ["O", "1a", 0.8819, 0, 0.5886], ["O", "1b", 0.6701, 0.5, 0.332], ["O", "2c", 0.1809, 0.1422, 0.3557], ["Se", "1a", 0.2561, 0, 0.5379], ["Se", "2c", 0.4516, 0.2586, 0.8931]], "relaxed_in": "r²SCAN", "starting_structure": "a calculated one from the Alexandria database"}, "ground_state": {"method": "r²SCAN", "program": "dft", "energy_above_hull_meV_per_atom": 116, "magnetic_order": "none"}, "notes_on_the_results": {"notes": ["In the vibration at 714 cm⁻¹, with the largest move of an atom taken as 0.1 Å, the first-order changes of length include +0.05 to +0.12 Å for Se–O (1.71 to 1.74 Å long, and changing most at 1.71), −0.04 to 0.00 Å for Sr–O (2.32 to 2.63 Å long, and changing most at 2.61) and −0.02 to +0.01 Å for Sr–Se (3.23 to 3.81 Å long, and changing most at 3.62).", "For the three strongest lines, the sites with at least 15% of the kinetic energy are: O1 (64%) and O3 (24%) in the A′ line at 714 cm⁻¹; O3 (63%), O1 (19%) and Se1 (17%) in the A′ line at 661 cm⁻¹; O3 (78%) and Se1 (19%) in the A″ line at 665 cm⁻¹. An element's sites are numbered in the structure's order.", "With a least direct gap of only 2.91 eV in r²SCAN, the Raman strengths are rough, and in our test a gap of 1.2 eV gave ZnO the wrong strongest line. They grow fast as a gap narrows, so any error in the gap shows in them, and a laser of 2.33 eV that is near the real gap, or above it, gives other strengths, by resonance.", "Polar modes are given at their transverse frequencies, with only the Raman area that is scattered within about 15 cm⁻¹ of those. Their longitudinal and oblique waves scatter at other frequencies, up to 732 cm⁻¹, and are left out of the lines, the total and the shares."]}, "run_times": {"this_property": ["r²SCAN DFPT Γ-point phonons, permittivity and Born charges with their ground state (11 atoms, 60 k-points, further k-points of its own for the field's response): 40 s on 16 vCPUs (AMD EPYC).", "r²SCAN DFPT Raman tensors and χ⁽²⁾ with their ground state (11 atoms, 72 k-points, further k-points of its own for the field's response): 2.5 min on 16 vCPUs (Intel Xeon).", "Together these used 51 vCPU-minutes."]}}